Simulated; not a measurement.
{"formula": "Ca2VO4Cl", "space_group": "Pbcm", "property": "point defect", "of": {"defect": "interstitial H"}, "method": {"name": "HSE06 supercell at one k-point, with the atoms held where r²SCAN left them after a search in PBEsol, and corrected for its size", "program": "VASP 6.6.1, with our DFT code for the band gap and the permittivities, and pydefect 0.10.1 for the correction"}, "notes": ["Charges from +1 to −1 were calculated, in a supercell of 64 atoms whose images lie 9.5 Å apart. There, at one mean-value k-point, away from Γ, VASP relaxed 13 defect structures with PBEsol, and then, with r²SCAN, the best at each charge that the defect held. A relaxation stops, often at its first step in the second functional, once it is predicted to gain under 4 meV more in the first or 8 meV in the second, and that gain is counted. One that runs out of steps may have up to 50 meV left. The size correction (after Kumagai and Oba) uses a static permittivity of 8.7 to 11.1 by axis.", "Only its likeliest places were calculated, so a lower one may have been missed. Only the nearest neighbours are listed, so longer bonds may be left out.", "The remaining notes are on the crystal's structure and ground state.", "In our tests on thirteen oxides of pentavalent V, the gap in r²SCAN was from 13% narrower than the measured one to 30% wider, and more often wider."], "caution": "Some of these results are doubtful; see the notes after them.", "values": {"host_band_gap_eV": 4.93, "stable_charges": [1, 0, -1], "transition_levels": [{"charges": "+1/0", "above_valence_band_eV": 3.07, "below_conduction_band_eV": 1.86}, {"charges": "0/-1", "above_valence_band_eV": 4.68, "below_conduction_band_eV": 0.25}]}, "structure": {"cell": {"a": 6.291, "b": 7.13, "c": 11.036}, "sites": [["Ca", "4c", 0.1207, 0.25, 0], ["Ca", "4d", 0.3603, 0.528, 0.25], ["V", "4c", 0.6258, 0.25, 0], ["O", "8e", 0.2107, 0.5651, 0.0286], ["O", "8e", 0.464, 0.231, 0.624], ["Cl", "4d", 0.0146, 0.808, 0.25]], "relaxed_in": "r²SCAN", "starting_structure": "a measured one from the Crystallography Open Database"}, "ground_state": {"method": "r²SCAN", "program": "our DFT code", "energy_above_hull_meV_per_atom": 0, "magnetic_order": "none"}, "notes_on_the_results": {"notes": ["VASP then ran HSE06 on three of the defect's structures and on the perfect cell, with the atoms held. Those are the states that were stable in r²SCAN or might become so, and the hybrid hasn't tested any other charge. The valence-band top is the perfect cell's highest level, moved by r²SCAN's step from its k-point to the true top, and the gap of 4.9 eV is HSE06's by our DFT code.", "As the Fermi level rises through the gap, the defect's charge goes from +1 to 0, then −1. (+1/0) lies 3.07 eV above the valence-band top and 1.86 eV below the conduction-band bottom. (0/−1) lies 4.68 eV above the valence-band top and 0.25 eV below the conduction-band bottom.", "Counting from the valence-band top, the study from r²SCAN's energies, in the same gap, has (+1/0) at 3.42 eV; (0/−1) at 4.02 eV.", "At a charge of +1, it has 1 O at 1.01 Å. At a charge of 0, with one unpaired electron and 92% of the atoms' spin on one V, it has 1 O at 0.99 Å. At a charge of −1, it has 1 V at 1.68 Å.", "In the study in r²SCAN, the last electron at a charge of −1 is bound hardly more deeply, if at all, than one that traps itself in the perfect crystal, which gains 1.01 eV with its self-interaction avoided. So it may belong or pass to the host, and that charge may not be stable. In such a compound of V, HSE06's gap may be too wide as well as too narrow, and the levels' depths err with it."], "on_the_method": {"known_error": "This sort of defect wasn't checked systematically, but donors' levels deeper than 0.1 eV were 0.3 eV from measured ones on average, and anion vacancies' 0.5 eV."}}, "run_times": {"this_property": ["Our DFT code, r²SCAN single point (32 atoms, 24 k-points): 44 s on 4 vCPUs (Intel Xeon).", "Our DFT code, HSE06 single point with band energies (32 atoms, 12 k-points, bands at 1 k-point): 3.4 min on 16 vCPUs (Intel Xeon).", "Our DFT code, r²SCAN single point with band energies (32 atoms, 54 k-points, bands at 4 k-points): 11 s on 16 vCPUs (Intel Xeon).", "Our DFT code, r²SCAN DFPT Γ-point phonons, permittivity and Born charges with their ground state (32 atoms, 24 k-points, further k-points of its own for the field's response): 2.1 min on 16 vCPUs (Intel Xeon).", "pydefect, finite-size charge corrections, 15 runs: 2 to 3 s each on 4 vCPUs, summing to 33 s.", "Its runs, timed or not, include those on the perfect crystal, and the semilocal search for the defect's structures."]}}